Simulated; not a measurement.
{"kind": "a ferroelectric domain wall in a random alloy", "material": "Zn₀.₅₀₀Mg₀.₅₀₀O", "phase": "wurtzite (P6₃mc), whose non-polar parent has flat hexagonal layers. That phase is assumed, and needn't be the stable one, nor switch in practice", "condition": "on its own relaxed lattice", "wall": "180° wall on (21-30), an IDB* with a kink every 2½ cells, whose step moves those kinks", "method": "Plane-wave PAW DFT at 0 K, with no applied field and no zero-point energy, in the DFT code, whose builds are named with the runs below. The main method is r²SCAN+rVV10, on whose forces the structures were relaxed. The periodic cell has 216 sites and two walls, and is 29 Å long. It holds one random arrangement (number 2), with the guests spread evenly over the planes, and its lattice is the single domain's, relaxed in the host's shape. The wall's energy is the mean of four walls, from two cells in which the domains have changed places, so that the alloy's local preference for either domain cancels. One wall was then put at four places, 1.1 Å apart, which climbing elastic bands join. The learned potential PET-MAD proposed starts and steps. It relaxed 6 shaken copies of each single domain, 11 of each place of the wall and several starting paths for each band, and DFT tried the lowest. A copy of a single domain in which a row had reversed wasn't counted, though in a rich alloy one can be lower. The values in r²SCAN, PBEsol, LDA and HSE06 are single points on the main method's structures, stretched as each one's lattice of the pure host is, which tend to agree better than separate relaxations would. In a rich alloy the pure host's stretch leaves the other methods under stress. The DFT code's energies are on a shifted 2×2×1 k-mesh, at a cutoff of 540 eV (510 in HSE06). Its search for lower electronic states was on for each of those points, which were closed shells, without spin. Each step reverses only two columns, so its barrier goes by the few cations in those, and no mean is given.", "numerical_checks": "One arrangement in a small cell is only a sample. Along one series of AlScN the wall's energy strayed from a smooth trend by up to about 20%. Barriers hold only for the cell that is named, since in AlN eight lone defects' effects on one changed by 100% of their mean size, on average, in a cell of twice the area.", "series": ["The 180° wall on (21-30), an IDB* with a kink every 2½ cells, whose step moves those kinks, in ZnO alloyed with Mg, in arrangement 2, changing the share of its Zn that is replaced", "The 180° wall on (21-30), an IDB* with a kink every 2½ cells, whose step moves those kinks, in ZnO with about 50% of its Zn replaced, in arrangement 2, changing the guests"], "lab_check": "No measured barrier or binding energy was found, nor any directly measured wall energy, so those are unchecked. The main method met five of six marks on walls' structure and gap, which were set beforehand. At GaN's (10-10) wall one domain's Ga layers lie 7.5 pm along c from the other's N layers, against a measured 8 ± 1 (7% less), and the wall expands by 4.7 pm, against 0 ± 4, which is the miss (1.7% of the planes' spacing; Labat et al., doi:10.1021/acsnano.5b03857). That plane is lower than (11-20), as is seen. The gap there is unchanged within 0.4%, where luminescence suggests a fall of 0.55% (arXiv:1607.04036). That met its mark only barely, so small changes of a gap shouldn't be trusted. In GaN with 31% Sc, the steps between facing columns are 2% larger for the metals, and 15% smaller for N, than those imaged in a film that its authors modelled at that share (arXiv:2312.08645).", "wall_energy_mJ_per_m2": {"r²SCAN+rVV10": 183, "r²SCAN": 169, "PBEsol": 164, "LDA": 186, "HSE06": 151}, "agreement": "The methods agree on the sign of the wall's energy, and span 19% of the largest value.", "frame": "The wall lies in the xy plane, with the domain A above it and B below, and a step moves it upwards, so that B grows. From the non-polar parent, A's cations are shifted against its anions towards +x, and B's towards −x, and at a 90° wall both towards +z as well. A row is a line of atoms along x.", "steps": [{"band": 1, "cations_in_the_rows_that_reverse": {"Mg": 2, "Zn": 2}, "barrier_upwards_and_downwards_eV": {"r²SCAN+rVV10": [0.355, 0.366], "r²SCAN": [0.36, 0.372], "PBEsol": [0.327, 0.339], "LDA": [0.353, 0.365], "HSE06": [0.378, 0.395]}}, {"band": 2, "cations_in_the_rows_that_reverse": {"Mg": 2, "Zn": 2}, "barrier_upwards_and_downwards_eV": {"r²SCAN+rVV10": [0.515, 0.506], "r²SCAN": [0.515, 0.506], "PBEsol": [0.488, 0.476], "LDA": [0.525, 0.512], "HSE06": [0.515, 0.506]}}, {"band": 3, "cations_in_the_rows_that_reverse": {"Zn": 2, "Mg": 2}, "barrier_upwards_and_downwards_eV": {"r²SCAN+rVV10": [0.346, 0.37], "r²SCAN": [0.353, 0.375], "PBEsol": [0.319, 0.334], "LDA": [0.346, 0.35], "HSE06": [0.38, 0.392]}}], "in_r²SCAN+rVV10": {"lattice_Å": {"a": 3.248, "c": 5.131}, "shift_between_the_domains_as_a_share_of_the_pure_host's": 0.94, "wall's_area_in_the_cell_Å2": 88.2, "pure_host's_wall_energy_mJ_per_m2": 209, "bonds_and_charges": {"about": "An ion's neighbours are the counter-ions within 1.27 times the mean of its three shortest bonds.", "in_a_single_domain": {"Mg": {"ions_by_number_of_neighbours": {"4": 54}, "shortest_mean_longest_bond_Å": [1.95, 1.963, 1.98], "least_and_most_Bader_charge": [1.73, 1.74]}, "O": {"least_and_most_Bader_charge": [-1.72, -1.3]}, "Zn": {"ions_by_number_of_neighbours": {"4": 54}, "shortest_mean_longest_bond_Å": [1.957, 1.974, 1.996], "least_and_most_Bader_charge": [1.26, 1.28]}}, "within_2.9_Å_of_the_walls": {"Mg": {"ions_by_number_of_neighbours": {"4": 24}, "shortest_mean_longest_bond_Å": [1.93, 1.961, 2.012], "least_and_most_Bader_charge": [1.73, 1.74]}, "O": {"least_and_most_Bader_charge": [-1.72, -1.3]}, "Zn": {"ions_by_number_of_neighbours": {"4": 24}, "shortest_mean_longest_bond_Å": [1.93, 1.973, 2.063], "least_and_most_Bader_charge": [1.26, 1.28]}}}}, "gap_on_the_k-mesh,_which_misses_Γ,_in_a_single_domain_and_with_the_walls_eV": {"r²SCAN+rVV10": [3.16, 3.13], "HSE06": [4.34, 4.3]}, "structure_in_r²SCAN+rVV10": {"about": "The atoms within 2.9 Å of the plane where the domains were joined, in Å.", "cell": [[10.261, 0.0, 0.0], [0.0, 8.592, 0.0], [0.02, 3.051, 28.833]], "atoms": ["Mg -0.334 2.464 -2.868", "O 2.837 2.455 -2.876", "Mg 4.808 2.465 -2.864", "O 7.956 2.463 -2.868", "Zn 2.223 4.291 -2.540", "O 0.241 4.296 -2.506", "Zn 7.358 4.309 -2.490", "O 5.383 4.301 -2.519", "Zn -0.336 8.002 -1.782", "O 2.847 7.980 -1.821", "Mg 4.812 7.983 -1.804", "O 7.931 7.979 -1.788", "Mg 2.267 1.212 -1.485", "O 0.264 1.243 -1.469", "Zn 7.368 1.235 -1.475", "O 5.329 1.232 -1.456", "Mg -0.283 4.957 -0.742", "O 2.755 4.914 -0.755", "Zn 4.808 4.923 -0.763", "O 7.977 4.936 -0.749", "Mg 2.287 6.767 -0.405", "O 0.288 6.773 -0.393", "Zn 7.359 6.729 -0.384", "O 5.314 6.757 -0.379", "Mg 0.313 1.837 0.404", "O 2.317 1.821 0.386", "Mg 5.434 1.865 0.389", "O 7.443 1.834 0.403", "Zn 2.847 3.651 0.752", "O -0.226 3.668 0.734", "Zn 8.002 3.663 0.761", "O 4.883 3.680 0.749", "Zn 0.335 7.388 1.475", "O 2.383 7.364 1.458", "Mg 5.398 7.355 1.488", "O 7.399 7.365 1.473", "Zn 2.916 0.616 1.810", "O -0.286 0.611 1.800", "Mg 8.012 0.585 1.802", "O 4.900 0.624 1.796", "Zn 0.342 4.287 2.489", "O 2.327 4.295 2.523", "Mg 5.447 4.311 2.500", "O 7.417 4.291 2.515", "Mg 2.887 6.138 2.876", "O -0.235 6.141 2.867", "Zn 8.040 6.129 2.841", "O 4.850 6.129 2.893"]}, "run_times": ["r²SCAN+rVV10 relaxation of the unit cell, with starts or steps proposed by the learned potential PET-MAD, and its Berry phases (4 atoms): 22 s on 8 vCPUs (AMD EPYC).", "r²SCAN+rVV10 relaxations and elastic bands of a clean wall in the DFT code, with starts or steps proposed by the learned potential PET-MAD (108 atoms): 1,025 s on 8 vCPUs (AMD EPYC).", "r²SCAN+rVV10 single points, with a search for lower electronic states (108 atoms): 145 s on 8 vCPUs (AMD EPYC).", "r²SCAN+rVV10 relaxations of the alloy's two single domains, in the DFT code, with starts or steps proposed by the learned potential PET-MAD (216 atoms): 453 s on 16 vCPUs (AMD EPYC 9755).", "r²SCAN+rVV10 relaxations of the alloy with the wall at one place, in the DFT code, with starts or steps proposed by the learned potential PET-MAD, 5 runs (216 atoms): 271 to 368 s each on 16 vCPUs (AMD EPYC, Intel Xeon).", "r²SCAN+rVV10 elastic bands of one step of the wall, in the DFT code, with starts or steps proposed by the learned potential PET-MAD, 3 runs (216 atoms): 1,252 to 3,068 s each on 16 vCPUs (AMD EPYC, Intel Xeon).", "r²SCAN+rVV10 single points, with a search for lower electronic states (216 atoms): 716 s on 16 vCPUs (AMD EPYC).", "r²SCAN relaxation of the unit cell, with starts or steps proposed by the learned potential PET-MAD, and its Berry phases (4 atoms): 23 s on 8 vCPUs (AMD EPYC).", "r²SCAN single points, with a search for lower electronic states (216 atoms): 596 s on 16 vCPUs (Intel Xeon).", "PBEsol relaxation of the unit cell, with starts or steps proposed by the learned potential PET-MAD, and its Berry phases (4 atoms): 19 s on 8 vCPUs (AMD EPYC).", "PBEsol single points, with a search for lower electronic states (216 atoms): 1,382 s on 16 vCPUs (Intel Xeon).", "LDA relaxation of the unit cell, with starts or steps proposed by the learned potential PET-MAD, and its Berry phases (4 atoms): 22 s on 8 vCPUs (AMD EPYC).", "LDA single points, with a search for lower electronic states (216 atoms): 345 s on 16 vCPUs (AMD EPYC).", "HSE06 relaxation of the unit cell, with starts or steps proposed by the learned potential PET-MAD (4 atoms): 25 s on 8 vCPUs (AMD EPYC).", "HSE06 single points, with a search for lower electronic states (216 atoms): 6,747 s on 32 vCPUs (Intel Xeon)."]}